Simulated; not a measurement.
{"formula": "W2Mn21C6", "space_group": "Fm-3m", "property": "magnetic ground state among collinear orders", "method": {"name": "r²SCAN", "program": "dft", "known_error": "On metals of V to Ni other than oxides and halides in our tests, it told rightly whether a magnet has a net moment or is an antiferromagnet in 82 of 96, made strong magnets' net moments 14% too large on average, and gave moments to 13 of 22 that have no magnetic order. Its competing phases and elements may have used any of our builds. Put on one zero, their energies agreed within 0.13 meV per atom in nine of ten, but about one magnetic run in fifty ended in another state."}, "notes": ["The moments are spins alone, and a site's is that within a sphere whose radius is about 0.4 of its atom's shortest bond.", "A label such as Mn1 counts that element's sites, in the structure's order.", "The values with spin–orbit coupling rest on a further run, with no atom moved and the spins started along c. All the others leave it out.", "The polarisation is averaged over about 0.1 eV.", "Moments that are too large can reverse the polarisation's sign, as they do in iron.", "In our tests r²SCAN made most magnetic metals' net moments too large, a few by over half. A weak moment can be several times too large, and even a large one may not be real.", "r²SCAN's large moments on Mn made several metals' volumes over 5% too large in our tests."], "caution": "Some of these results are doubtful; see the notes after them.", "values": {"magnetic_order": "ferrimagnetic", "kind_of_order_is_decided_in_this_method": false, "net_moment_μB_per_formula_unit": 14.95, "magnetisation_T": 0.57, "site_moments_μB": {"W": -0.37, "Mn1": 3.25, "Mn2": {"from": 0.24, "to": 2.3}, "Mn3": {"from": -2.93, "to": 2.87}, "C": {"from": -0.13, "to": 0.0}}, "spin_polarisation_at_fermi_level_percent": 20, "with_spin_orbit": {"sizes_of_spin_moments_μB": {"W": 0.36, "Mn": {"from": 0.24, "to": 3.25}}, "net_spin_moment_μB_per_formula_unit": 14.95}, "without_it_on_the_same_k_points": {"sizes_of_spin_moments_μB": {"W": 0.37, "Mn": {"from": 0.24, "to": 3.25}}, "net_spin_moment_μB_per_formula_unit": 14.95}, "list_of_orders": [{"order": "the ground state's order (spins opposed in all of the Mn3–Mn3 pairs at 2.40 Å, none of the Mn2–Mn2 pairs at 2.47 Å and half of the Mn1–Mn3 pairs at 2.57 Å)", "energy_meV_per_magnetic_atom": -118}, {"order": "spins opposed in all of the Mn3–Mn3 pairs at 2.40 Å, all of the Mn2–Mn2 pairs at 2.47 Å and 7/12 of the Mn1–Mn3 pairs at 2.57 Å", "energy_meV_per_magnetic_atom": -111}, {"order": "spins opposed in all of the Mn3–Mn3 pairs at 2.40 Å, all of the Mn2–Mn2 pairs at 2.47 Å and half of the Mn1–Mn3 pairs at 2.57 Å", "energy_meV_per_magnetic_atom": -110}, {"order": "parallel spins on Mn1, Mn2 and Mn3 with W opposed", "energy_meV_per_magnetic_atom": 0}]}, "structure": {"cell": {"a": 10.681}, "sites": [["W", "8c", 0.25, 0.25, 0.25], ["Mn", "4a", 0, 0, 0], ["Mn", "32f", 0.3842, 0.3842, 0.3842], ["Mn", "48h", 0, 0.1704, 0.1704], ["C", "24e", 0.2805, 0, 0]], "relaxed_in": "r²SCAN", "starting_structure": "a calculated one from the Alexandria database"}, "ground_state": {"method": "r²SCAN", "program": "dft", "energy_above_hull_meV_per_atom": 102}, "notes_on_the_results": {"notes": ["By their coarse meshes of k-points, the list's energies can be several meV off.", "The magnetic order is undecided, since the lowest states are too close to rank with confidence. One of them has a net moment of 4.8 μB per formula unit, and the values are for another. Spins are opposed in all of the Mn3–Mn3 pairs at 2.40 Å and in none of the Mn2–Mn2 pairs at 2.47 Å.", "This is the lowest state found from 98 collinear starts. The list's distances and energies, per magnetic atom, are from rougher runs with fewer k-points, on one structure close to the final one. With the two compared states relaxed and with the full k-points, this state lies 114 meV per magnetic atom below the state whose large Mn spins are parallel. The list leaves out further states, from −82 up. The atoms that count as magnetic here are 81% of the Mn.", "By our own fit to the orders' energies, the couplings compete. So a non-collinear order, which this search leaves out, may be lower.", "In its magnetic order, a distortion strains the crystal by up to 0.7% and shifts atoms by up to 0.08 Å, which is averaged out in the structure that is given."]}}